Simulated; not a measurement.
{"material": "amorphous Ta₁O₁.₈₂N₀.₄₅ on monolayer WS₂", "family": "amorphous insulators on monolayer channels", "design": {"channel": "WS2", "host": "Ta", "guest": null, "share": 0.2, "nitrogen": 0.2}, "what": "one periodic stack of amorphous Ta₁O₁.₈₂N₀.₄₅ and monolayer WS₂, with two interfaces", "formula": "Ta34W12H8N16O65S24", "method": "A stack is periodic, with one perfect trigonal prismatic sheet of 12 formula units between the two faces of a film of the insulator. The film was melted and quenched alone by the learned potential PET-MAD, with every mass set to 25 u, and four hydrogens on each face, which extra anions balance (two H₂O in an oxide). Restraints kept it within 21 Å, the anions apart, and each hydrogen on an anion near its face. That potential, with D3's dispersion, laid the sheet on the film and set the stack's height. Then r²SCAN+rVV10 relaxed its atoms for up to about eight steps at Γ, and r²SCAN at one other k-point lined up the sheet and the film's middle by the potentials at their atoms. The insulator's edges are medians over 6 cells of the glass alone, which PET-MAD quenched and r²SCAN relaxed. They are from PBE0 with 1/ε∞ of exact exchange, in one snapshot of PET-MAD's zero-point and 300 K vibrations. The sheet is cut from the 2H crystal, as r²SCAN+rVV10 relaxes that. Its edges are the free sheet's in HSE06, each moved as spin–orbit coupling moves r²SCAN's. The code is our DFT code, but for the crystal, the spin–orbit shifts and the glass's ε∞, which are VASP's.", "check_against_measurements": {"summary": "This method failed its check, against 20 barriers for holes by photoemission on MoS₂ and WS₂ of one or more layers. A change of insulator was 1.31 eV off (root mean square), where 0.5 was allowed and predicting no change gives 1.28. The values were 1.0 eV off, and the worst, one each of TiO₂ and ZnO, 2.5 eV. Three changes of channel on silica were 0.95 eV off, against 0.57. Six conduction edges by internal photoemission were from 0.4 eV too low to 1.4 eV too high. These figures are from before hydrogen was tethered to the anions in the melt. The channel's gap, which the barrier for electrons subtracts, is unchecked, as are the density, the permittivity and the bonds.", "properties": {}}, "caveats": ["The barriers rest on the dipoles of the film's faces, which the potential and the assumed amount of hydrogen set, and the standard errors leave that out. The potential feels no long-range field, and nothing keeps a film unpolarised. So a stack's barriers are for the film's middle, between faces whose own can differ by 2 eV. An insulator that is grown on a sheet may meet it quite differently, and its screening of the sheet's gap isn't included.", "A stack has a gap if r²SCAN gives it over 0.3 eV at its one k-point. The others are averaged in, and the mean is unsound if they are the majority.", "By our own rule, a cell is partly crystallised if its cations' strongest Bragg peak is over half a perfect crystal's. Glassy ones have 0.15 to 0.4 of it, and some lie between.", "The hybrid's gaps of these glasses can miss those of real films by about 2 eV either way. Silica's is 9.9 eV against a measured 8.9 (Afanas'ev and Stesmans, 2000).", "The quick quench leaves defects in some films, such as molecules of water, or silicon with under four anions."], "this_stack": {"electron_barrier_ev": 0.118, "hole_barrier_ev": 1.964, "r2scan_gap_at_one_k_point_ev": 1.683}, "mean_of_all_stacks": {"electron_barrier_ev": 0.338, "hole_barrier_ev": 1.748, "percent_with_a_gap": 100.0}, "partly_crystallised": false, "strongest_bragg_peak_of_the_cations": 0.285, "closest_pair_across_without_hydrogen": {"atoms": "S–O", "angstrom": 2.84}, "hydrogens_on_no_anion": 0, "oxygens_with_two_or_more_hydrogens": 2, "quench_ps": 13.8, "structure_from_learned_potential": {"lattice_angstrom": [[10.97, 0.0, 0.0], [-5.485, 9.5, 0.0], [0.0, 0.0, 25.891]], "sites_fractional": [["W", 0.182, 0.69, 0.0606], ["S", 0.8478, 0.3562, 0.0007], ["S", 0.849, 0.3583, 0.1216], ["W", 0.3481, 0.023, 0.0619], ["S", 0.0146, 0.6896, 0.0001], ["S", 0.0168, 0.6917, 0.1196], ["W", 0.1809, 0.1896, 0.0619], ["S", 0.8466, 0.8557, 0.0009], ["S", 0.8486, 0.8558, 0.1214], ["W", 0.3471, 0.523, 0.0619], ["S", 0.0145, 0.1892, 0.0012], ["S", 0.0137, 0.1899, 0.1217], ["W", 0.5146, 0.8565, 0.0616], ["S", 0.1818, 0.5227, 0.0008], ["S", 0.1799, 0.5235, 0.1214], ["W", 0.5147, 0.3567, 0.0618], ["S", 0.1827, 0.0246, 0.0011], ["S", 0.1804, 0.0222, 0.1216], ["W", 0.6809, 0.6887, 0.0616], ["S", 0.3469, 0.357, 0.0024], ["S", 0.3477, 0.3565, 0.1222], ["W", 0.8474, 0.0227, 0.0614], ["S", 0.5142, 0.6891, 0.0016], ["S", 0.5145, 0.6897, 0.1219], ["W", 0.6824, 0.19, 0.0616], ["S", 0.3487, 0.8581, 0.0015], ["S", 0.3473, 0.8556, 0.1218], ["W", 0.848, 0.523, 0.0609], ["S", 0.5153, 0.1893, 0.0021], ["S", 0.5154, 0.1905, 0.1219], ["W", 0.0152, 0.8568, 0.0605], ["S", 0.6801, 0.5223, 0.001], ["S", 0.6824, 0.5232, 0.1217], ["W", 0.0141, 0.3564, 0.0611], ["S", 0.6808, 0.0224, 0.0011], ["S", 0.6814, 0.0232, 0.1219], ["O", 0.8087, 0.1049, 0.641], ["O", 0.4647, 0.3537, 0.4925], ["O", 0.4054, 0.9521, 0.7592], ["Ta", 0.3827, 0.7717, 0.7344], ["O", 0.6099, 0.2556, 0.7325], ["Ta", 0.1609, 0.5395, 0.3724], ["Ta", 0.7577, 0.4467, 0.7018], ["Ta", 0.5181, 0.5876, 0.6416], ["N", 0.5225, 0.0843, 0.4673], ["O", 0.644, 0.9072, 0.4957], ["O", 0.4057, 0.1963, 0.8095], ["O", 0.4222, 0.7982, 0.8988], ["O", 0.7567, 0.7136, 0.5269], ["O", 0.5767, 0.2943, 0.4057], ["O", 0.5346, 0.4747, 0.5828], ["O", 0.7744, 0.7916, 0.7556], ["Ta", 0.9113, 0.7213, 0.4869], ["N", 0.7953, 0.2637, 0.4791], ["N", 0.122, 0.8101, 0.4707], ["O", 0.5432, 0.4852, 0.8054], ["O", 0.9681, 0.5796, 0.8603], ["Ta", 0.8179, 0.6198, 0.347], ["O", 0.2506, 0.7225, 0.6883], ["Ta", 0.4037, 0.2602, 0.5655], ["O", 0.8994, 0.5864, 0.2104], ["O", 0.5818, 0.7662, 0.8138], ["N", 0.0223, 0.0819, 0.3718], ["O", 0.6615, 0.0548, 0.7978], ["O", 0.1773, 0.7012, 0.3437], ["O", 0.2492, 0.2952, 0.5698], ["Ta", 0.9124, 0.1673, 0.3372], ["Ta", 0.9929, 0.9583, 0.3127], ["N", 0.9747, 0.6343, 0.5448], ["O", 0.9651, 0.3322, 0.8729], ["O", 0.1698, 0.5032, 0.5292], ["Ta", 0.3098, 0.9694, 0.4592], ["Ta", 0.0809, 0.0863, 0.4409], ["Ta", 0.5829, 0.554, 0.5061], ["O", 0.0984, 0.5208, 0.2481], ["Ta", 0.4059, 0.1939, 0.3712], ["O", 0.1444, 0.868, 0.6399], ["O", 0.7373, 0.5087, 0.48], ["O", 0.379, 0.503, 0.8779], ["O", 0.8473, 0.5116, 0.7643], ["O", 0.0952, 0.2978, 0.6641], ["O", 0.4397, 0.1098, 0.3096], ["N", 0.0784, 0.2475, 0.4626], ["O", 0.8855, 0.6921, 0.4129], ["O", 0.4581, 0.0383, 0.8675], ["N", 0.4671, 0.6386, 0.7138], ["O", 0.5913, 0.9051, 0.7127], ["O", 0.3152, 0.0569, 0.5364], ["O", 0.4708, 0.6376, 0.5191], ["O", 0.9744, 0.092, 0.2739], ["O", 0.8816, 0.0651, 0.7318], ["Ta", 0.5364, 0.1305, 0.7877], ["Ta", 0.6763, 0.0562, 0.4523], ["O", 0.1803, 0.9982, 0.3233], ["N", 0.9599, 0.3176, 0.7721], ["O", 0.8215, 0.1269, 0.4008], ["O", 0.0826, 0.5155, 0.6228], ["O", 0.4527, 0.3042, 0.9072], ["Ta", 0.1603, 0.6763, 0.5103], ["N", 0.9242, 0.7576, 0.2966], ["N", 0.8907, 0.036, 0.838], ["N", 0.2471, 0.7762, 0.5709], ["Ta", 0.0118, 0.2298, 0.8277], ["O", 0.347, 0.7897, 0.4721], ["O", 0.6822, 0.8736, 0.2395], ["Ta", 0.3181, 0.9635, 0.6031], ["Ta", 0.881, 0.4086, 0.8215], ["O", 0.8869, 0.5088, 0.3212], ["Ta", 0.4131, 0.6765, 0.852], ["Ta", 0.0011, 0.345, 0.4912], ["N", 0.269, 0.1124, 0.4332], ["N", 0.365, 0.3318, 0.3529], ["O", 0.4491, 0.872, 0.2868], ["O", 0.9579, 0.9212, 0.4778], ["Ta", 0.0566, 0.6698, 0.6154], ["Ta", 0.4897, 0.7451, 0.4566], ["O", 0.2722, 0.5047, 0.3258], ["N", 0.6215, 0.5186, 0.6915], ["O", 0.2017, 0.2697, 0.8277], ["O", 0.2931, 0.6651, 0.797], ["Ta", 0.9248, 0.2343, 0.6963], ["O", 0.1873, 0.8194, 0.2541], ["Ta", 0.1512, 0.3922, 0.5962], ["O", 0.5232, 0.6881, 0.3143], ["O", 0.9797, 0.2715, 0.5604], ["Ta", 0.6329, 0.9452, 0.6429], ["O", 0.6944, 0.2951, 0.8339], ["Ta", 0.6383, 0.2984, 0.4813], ["O", 0.373, 0.1622, 0.6271], ["Ta", 0.6238, 0.8825, 0.3278], ["O", 0.8351, 0.3359, 0.6772], ["O", 0.8885, 0.5934, 0.6575], ["O", 0.338, 0.5324, 0.6217], ["O", 0.3386, 0.9455, 0.3875], ["O", 0.6264, 0.5396, 0.3398], ["N", 0.5714, 0.8889, 0.3986], ["O", 0.7937, 0.884, 0.339], ["Ta", 0.3959, 0.3422, 0.8441], ["Ta", 0.6059, 0.6201, 0.7507], ["Ta", 0.2992, 0.914, 0.3131], ["O", 0.0088, 0.3619, 0.3475], ["O", 0.5887, 0.271, 0.5518], ["O", 0.6269, 0.7738, 0.6198], ["Ta", 0.7572, 0.9516, 0.7856], ["O", 0.5636, 0.6121, 0.4322], ["Ta", 0.4459, 0.5276, 0.3612], ["O", 0.0728, 0.5181, 0.443], ["N", 0.4927, 0.9776, 0.6218], ["O", 0.3354, 0.5878, 0.4124], ["Ta", 0.0133, 0.6324, 0.2628], ["O", 0.733, 0.0833, 0.3052], ["H", 0.4193, 0.8041, 0.2591], ["H", 0.7683, 0.9601, 0.2314], ["H", 0.1705, 0.5088, 0.2648], ["H", 0.6982, 0.797, 0.2312], ["H", 0.4553, 0.9506, 0.8809], ["H", 0.4952, 0.2472, 0.9145], ["H", 0.9693, 0.6639, 0.8492], ["H", 0.3636, 0.0211, 0.8721]]}, "structure_after_r2scan": {"lattice_angstrom": [[10.97, 0.0, 0.0], [-5.485, 9.5, 0.0], [0.0, 0.0, 25.891]], "sites_fractional": [["W", 0.1999, 0.7316, 0.058], ["S", 0.8665, 0.3979, 0.9975], ["S", 0.8668, 0.3984, 0.1189], ["W", 0.3661, 0.0646, 0.0588], ["S", 0.0332, 0.7314, 0.9972], ["S", 0.034, 0.7327, 0.118], ["W", 0.1996, 0.2316, 0.0587], ["S", 0.8658, 0.8976, 0.9977], ["S", 0.8667, 0.8978, 0.1188], ["W", 0.3659, 0.5652, 0.0589], ["S", 0.0334, 0.2313, 0.9977], ["S", 0.0325, 0.2314, 0.1191], ["W", 0.5332, 0.8982, 0.0584], ["S", 0.1998, 0.5644, 0.9976], ["S", 0.1987, 0.565, 0.1191], ["W", 0.5329, 0.3987, 0.0588], ["S", 0.2003, 0.0654, 0.9978], ["S", 0.1991, 0.0642, 0.1192], ["W", 0.6995, 0.7308, 0.0584], ["S", 0.3659, 0.3999, 0.9989], ["S", 0.3661, 0.3983, 0.1196], ["W", 0.8664, 0.0646, 0.0582], ["S", 0.5327, 0.7309, 0.9979], ["S", 0.5331, 0.7315, 0.1192], ["W", 0.7008, 0.2315, 0.0584], ["S", 0.3668, 0.8992, 0.9981], ["S", 0.3661, 0.8975, 0.1192], ["W", 0.8667, 0.5647, 0.0582], ["S", 0.5335, 0.2315, 0.9986], ["S", 0.5337, 0.2316, 0.1191], ["W", 0.0335, 0.8983, 0.0579], ["S", 0.6992, 0.5642, 0.9977], ["S", 0.7006, 0.5649, 0.1192], ["W", 0.0329, 0.398, 0.0583], ["S", 0.6998, 0.0645, 0.9976], ["S", 0.7002, 0.0648, 0.1191], ["O", 0.8073, 0.1009, 0.648], ["O", 0.464, 0.3338, 0.4958], ["O", 0.3981, 0.9573, 0.749], ["Ta", 0.3707, 0.786, 0.7193], ["O", 0.598, 0.2516, 0.7312], ["Ta", 0.1641, 0.5204, 0.3723], ["Ta", 0.7407, 0.4415, 0.7023], ["Ta", 0.5124, 0.5855, 0.6373], ["N", 0.524, 0.0611, 0.4734], ["O", 0.6458, 0.8855, 0.4964], ["O", 0.383, 0.1859, 0.8048], ["O", 0.3748, 0.7768, 0.8917], ["O", 0.7566, 0.6934, 0.5295], ["O", 0.5774, 0.2728, 0.4095], ["O", 0.5326, 0.4613, 0.584], ["O", 0.7556, 0.7842, 0.7563], ["Ta", 0.9157, 0.704, 0.491], ["N", 0.7963, 0.2446, 0.4811], ["N", 0.1268, 0.7916, 0.4747], ["O", 0.5027, 0.4688, 0.7994], ["O", 0.976, 0.5801, 0.8562], ["Ta", 0.8247, 0.6005, 0.3511], ["O", 0.2088, 0.7106, 0.6833], ["Ta", 0.4059, 0.2465, 0.5685], ["O", 0.9109, 0.5871, 0.2112], ["O", 0.5596, 0.7474, 0.8161], ["N", 0.0255, 0.0597, 0.3769], ["O", 0.6344, 0.0402, 0.8021], ["O", 0.1849, 0.6874, 0.3458], ["O", 0.2477, 0.2765, 0.5769], ["Ta", 0.9137, 0.1456, 0.3391], ["Ta", 0.0085, 0.9494, 0.3164], ["N", 0.9798, 0.6198, 0.5487], ["O", 0.9355, 0.3059, 0.8664], ["O", 0.1653, 0.4829, 0.5313], ["Ta", 0.3133, 0.9531, 0.4631], ["Ta", 0.0843, 0.0663, 0.4458], ["Ta", 0.5852, 0.5356, 0.5073], ["O", 0.1079, 0.515, 0.2494], ["Ta", 0.4075, 0.1757, 0.3733], ["O", 0.1323, 0.8664, 0.6353], ["O", 0.7386, 0.488, 0.4839], ["O", 0.32, 0.4811, 0.8634], ["O", 0.8162, 0.5067, 0.7655], ["O", 0.0919, 0.295, 0.669], ["O", 0.4525, 0.0934, 0.3145], ["N", 0.0872, 0.2312, 0.4659], ["O", 0.8894, 0.6721, 0.4175], ["O", 0.43, 0.0256, 0.8636], ["N", 0.4589, 0.6442, 0.7071], ["O", 0.6091, 0.9068, 0.7179], ["O", 0.3143, 0.0433, 0.5404], ["O", 0.4729, 0.6206, 0.5205], ["O", 0.9897, 0.0831, 0.2778], ["O", 0.8834, 0.091, 0.7483], ["Ta", 0.5215, 0.1296, 0.7874], ["Ta", 0.6774, 0.0334, 0.4533], ["O", 0.1992, 0.9978, 0.3279], ["N", 0.9451, 0.3368, 0.7687], ["O", 0.8302, 0.1136, 0.4046], ["O", 0.0698, 0.4946, 0.6236], ["O", 0.3993, 0.2859, 0.9026], ["Ta", 0.1653, 0.6617, 0.5172], ["N", 0.9358, 0.7464, 0.304], ["N", 0.8575, 0.0134, 0.8436], ["N", 0.2554, 0.7668, 0.5754], ["Ta", 0.9735, 0.1981, 0.8181], ["O", 0.3464, 0.7667, 0.4746], ["O", 0.6818, 0.8641, 0.2397], ["Ta", 0.3123, 0.9513, 0.6081], ["Ta", 0.8661, 0.4033, 0.8228], ["O", 0.8932, 0.4926, 0.3218], ["Ta", 0.375, 0.6652, 0.8428], ["Ta", 0.003, 0.3269, 0.4909], ["N", 0.2727, 0.0952, 0.4365], ["N", 0.3714, 0.3177, 0.3554], ["O", 0.4536, 0.8589, 0.287], ["O", 0.9603, 0.9027, 0.4837], ["Ta", 0.0542, 0.6561, 0.6228], ["Ta", 0.4881, 0.7237, 0.4578], ["O", 0.2811, 0.4924, 0.3259], ["N", 0.6082, 0.5164, 0.6894], ["O", 0.1593, 0.2309, 0.8194], ["O", 0.2884, 0.6828, 0.7819], ["Ta", 0.9189, 0.2469, 0.699], ["O", 0.1918, 0.8119, 0.2579], ["Ta", 0.1443, 0.3707, 0.599], ["O", 0.5335, 0.6756, 0.3147], ["O", 0.9793, 0.2513, 0.5612], ["Ta", 0.6358, 0.9358, 0.6479], ["O", 0.6738, 0.2892, 0.8318], ["Ta", 0.6389, 0.2768, 0.4844], ["O", 0.3855, 0.1517, 0.6306], ["Ta", 0.6269, 0.8689, 0.3279], ["O", 0.8217, 0.3345, 0.6745], ["O", 0.886, 0.5932, 0.6606], ["O", 0.3326, 0.5281, 0.6167], ["O", 0.3408, 0.9289, 0.3915], ["O", 0.6345, 0.526, 0.3418], ["N", 0.5723, 0.8723, 0.3999], ["O", 0.8022, 0.8841, 0.3384], ["Ta", 0.3541, 0.3243, 0.8377], ["Ta", 0.5858, 0.6143, 0.7483], ["Ta", 0.3056, 0.8979, 0.3167], ["O", 0.0159, 0.3411, 0.3473], ["O", 0.5895, 0.2531, 0.5553], ["O", 0.6318, 0.773, 0.618], ["Ta", 0.7261, 0.9321, 0.7902], ["O", 0.566, 0.5939, 0.434], ["Ta", 0.4525, 0.5132, 0.3618], ["O", 0.0744, 0.4934, 0.4421], ["N", 0.4685, 0.9385, 0.6409], ["O", 0.338, 0.5676, 0.4133], ["Ta", 0.0193, 0.623, 0.2644], ["O", 0.7354, 0.0724, 0.3078], ["H", 0.4204, 0.7894, 0.2597], ["H", 0.7606, 0.9521, 0.2277], ["H", 0.1762, 0.495, 0.265], ["H", 0.6994, 0.7897, 0.2289], ["H", 0.4236, 0.9355, 0.8766], ["H", 0.4618, 0.2533, 0.9149], ["H", 0.9676, 0.6632, 0.8548], ["H", 0.3407, 0.0187, 0.8717]]}, "definitions": "The barrier for holes is the channel's valence edge less the insulator's, and that for electrons is the insulator's conduction edge less the channel's. By our own rule, the glass's valence edge passes over one filled level for every 20 anions, which in oxides usually puts it 0.2 to 0.7 eV under the highest, and with nitrogen can put it further. Its conduction edge passes over up to as many empty levels that are spread over fewer than ten atoms.", "run_times": ["r²SCAN and HSE06 on the channel in our DFT code, 2 runs (3 to 12 atoms): 22 to 28 s each on 16 vCPUs (AMD EPYC, Intel Xeon).", "melt, quench and vibrations of the glass with PET-MAD, 6 runs (98 atoms): 875 to 1,927 s each on 4 vCPUs (AMD EPYC, Intel Xeon).", "r²SCAN relaxation of the glass in our DFT code, 6 runs (98 atoms): 231 to 606 s each on 16 vCPUs (AMD EPYC, Intel Xeon).", "levels of the glass in our DFT code, once with HSE06 and twice with dielectric-dependent PBE0, 6 runs (98 atoms): 158 to 317 s each on 16 vCPUs (AMD EPYC).", "melt and quench of the film with PET-MAD, 16 runs (123 atoms): 1,409 to 2,409 s each on 4 vCPUs (AMD EPYC).", "relaxation of the sheet on the film with PET-MAD and D3, 16 runs (159 atoms): 415 to 736 s each on 4 vCPUs (AMD EPYC).", "r²SCAN+rVV10 relaxation of the stack in our DFT code, 16 runs (159 atoms): 61 to 128 s each on 16 vCPUs (AMD EPYC, Intel Xeon)."]}